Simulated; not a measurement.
{"formula": "C14H20Br3IN2", "space_group": "C2/c", "property": "effective masses", "method": {"name": "r²SCAN+rVV10 without spin–orbit coupling or phonons, as the bare bands' conductivity masses, averaged over each edge's carriers at 300 K", "program": "The DFT code and BoltzTraP2 26.3.1"}, "notes": ["A carrier's mass is the harmonic mean over directions.", "The distance to the next band is the least at one k-point, among the states within 0.1 eV of the edge.", "A density-of-states mass gives the effective density of states at 300 K, and can lie under the conductivity mass where a band isn't parabolic.", "Spin–orbit coupling on its heavy atoms can change the masses markedly.", "Values are capped at 50 mₑ. A heavier mass is only rough, and the interpolation's noise can make it far too light.", "Coordinates of k are in the reciprocal axes of the conventional cell.", "The remaining notes are on the crystal's structure and ground state.", "In a crystal of molecules, the gap in r²SCAN+rVV10 was typically 35 to 45% narrower than by G₀W₀ in our tests.", "With spin–orbit coupling a gap in r²SCAN+rVV10 is usually too narrow, so it needn't be nearer the real one than the gap without."], "caution": "Some of these results are doubtful; see the notes after them.", "values": {"electron_mass_mₑ": 32, "electron_masses_by_direction_mₑ": {"along [101]": 12, "at 2° from [10−1]": "over 50", "along b": "over 50"}, "electron_density_of_states_mass_mₑ": 17, "effective_density_of_conduction_states_at_300_K_per_cm3": 1.7e+21, "conduction_bottom_at": "zone-boundary point k = (1, 0, 0)", "distance_to_the_next_conduction_band_eV": 0.0, "hole_mass_mₑ": 28, "hole_masses_by_direction_mₑ": {"at 3° from the normal to the bc plane": 18, "along b": 33, "at 3° from c": 47}, "hole_density_of_states_mass_mₑ": 12, "effective_density_of_valence_states_at_300_K_per_cm3": 1.1e+21, "valence_top_at": "Γ", "distance_to_the_next_valence_band_eV": 0.0}, "structure": {"cell": {"a": 13.876, "b": 10.853, "c": 13.398, "beta": 107.89}, "sites": [["C", "8f", 0.0579, 0.1435, 0.4844], ["C", "8f", 0.0482, 0.1854, 0.0633], ["C", "8f", 0.0947, 0.2741, 0.02], ["C", "8f", 0.1927, 0.311, 0.0744], ["C", "8f", 0.1967, 0.1693, 0.2122], ["C", "8f", 0.2563, 0.2406, 0.8293], ["C", "8f", 0.2556, 0.3918, 0.6854], ["H", "8f", 0.077, 0.1419, 0.5697], ["H", "8f", 0.0706, 0.0526, 0.4559], ["H", "8f", 0.0542, 0.3137, 0.9445], ["H", "8f", 0.0675, 0.0672, 0.1874], ["H", "8f", 0.1093, 0.2085, 0.4638], ["H", "8f", 0.1797, 0.2127, 0.7867], ["H", "8f", 0.1825, 0.4308, 0.6833], ["H", "8f", 0.1964, 0.0352, 0.3289], ["H", "8f", 0.2424, 0.3238, 0.6225], ["H", "8f", 0.2287, 0.3809, 0.0404], ["N", "8f", 0.1016, 0.1365, 0.1567], ["I", "4e", 0, 0.4366, 0.25], ["Br", "4e", 0, 0.9067, 0.25], ["Br", "8f", 0.187, 0.4318, 0.3945]], "relaxed_in": "r²SCAN+rVV10", "starting_structure": "a measured one from the Crystallography Open Database"}, "ground_state": {"method": "r²SCAN+rVV10", "program": "dft", "energy_above_hull_meV_per_atom": 111, "magnetic_order": "none"}, "notes_on_the_results": {"notes": ["The conduction band comes within 0.02 eV of its bottom at Γ too.", "Electrons, whose edge lies at the zone-boundary point k = (1, 0, 0): 11.6 mₑ along [101], 220 at 2° from [10−1] and 390 along b, with a harmonic mean of 32.2. Their band comes within 0.02 eV of that edge at Γ, where the gap counts as direct. Their density-of-states mass, with all bands and valleys, is 16.9 mₑ. At the edge's own wavevector, the next band lies 0.05 eV higher. Among the states within 0.1 eV of the edge, that vertical distance falls to zero.", "With spin–orbit coupling the valence top is at a point near k = (0.17, 0, 0.17), so the holes' masses may differ from these.", "The interpolation failed our checks on a uniform k-mesh of 63 points, so these masses are from one of 180, with any finer points near the band edges.", "The remaining notes are on the crystal's structure and ground state.", "The crystal's relaxation moved far from the starting structure.", "Its volume ends 7% smaller than in the measured structure from which it began. The calculation leaves out thermal and zero-point expansion."], "on_the_method": {"known_error": "We have no test on crystals of molecules or on bands as narrow as its electrons' and holes', whose masses depend strongly on the functional, and whose real carriers often hop as small polarons."}}, "run_times": {"this_property": ["r²SCAN+rVV10 single point with band energies, 11 runs (80 atoms, 15 k-points): from 10 s (bands at 1 k-point) to 3.0 min (bands at 320 k-points) on 16 vCPUs (Intel Xeon), summing to 17 min.", "BoltzTraP2, band interpolation and Boltzmann transport, 2 runs (80 atoms, 8 bands): 3 s (86 irreducible k-points) and 8 s (771 irreducible k-points) on 4 vCPUs (AMD EPYC).", "Together these used 4.4 vCPU-hours."]}}